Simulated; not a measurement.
{"formula": "Ba2UO3N", "space_group": "Immm", "property": "relaxed structure and formation energy", "method": {"name": "r²SCAN", "program": "dft", "known_error": "On compounds of Pa to Cm in our tests, with or without rVV10, it missed over 50 measured formation enthalpies by 0.07 to 0.08 eV per atom and 147 volumes by 2.2% on average. Its competing phases and elements may have used any of our builds. Put on one zero, their energies agreed within 0.13 meV per atom in nine of ten, but about one magnetic run in fifty ended in another state."}, "notes": ["A learned potential took the relaxation's first steps, and DFT finished it. No distortion of lower symmetry was looked for, except any that an order of spins or orbitals brings, so the crystal may be unstable against one.", "The values with spin–orbit coupling rest on a further run, with no atom moved and the spins started along c. All the others leave it out. With Pa to Cm we haven't tested the coupling's effect on the formation energy against measurement, and it can differ much between functionals and between programs.", "The hull is built from a list of measured and predicted phases of these elements, in the same method. Most of those were relaxed by a learned potential and then loosely by DFT, which in a few left the potential's cell as it was.", "In our tests the cohesive energies of Th to Cm missed by up to 1 eV per atom.", "A label such as O1 counts that element's sites, in the structure's order.", "The formation energy is relative to bcc Ba, α-U, O₂ molecules and N₂ molecules.", "Our list of phases has no other structure of this formula, so none was compared.", "A partly filled 5f shell has several states in r²SCAN, and a calculation can end in one that is up to 0.1 eV per atom above the lowest, with another gap and another ranking of the magnetic orders.", "The moments on uranium are the spins alone, without the orbital moment, which opposes the spin and is usually as large or larger. The real moments on uranium, and their order, may be quite different, or they may vanish.", "Uranium has no stable isotope, so this crystal is radioactive.", "With spin–orbit coupling a gap in r²SCAN is usually too narrow, so it needn't be nearer the real one than the gap without.", "r²SCAN can choose the wrong magnetic order, or give one to a crystal that really has none."], "values": {"formation_energy_eV_per_atom": -2.849, "energy_above_hull_meV_per_atom": 0, "cohesive_energy_eV_per_atom": 6.11, "band_gap_eV": 1.39, "gap_is_direct": false, "least_direct_gap_eV": 1.4, "density_g_per_cm3": 7.36, "volume_Å3_per_atom": 18.51, "magnetic_order": "antiferromagnetic", "kind_of_order_is_decided_in_this_method": true, "net_moment_μB_per_formula_unit": 0.0, "formation_energy_with_spin_orbit_eV_per_atom": -2.868, "band_gap_with_spin_orbit_eV": 1.13, "dimensions_of_bonding": 3, "is_polar": false, "nearest_neighbours_Å": {"U–N": 2.16, "U–O": 2.19, "Ba–O": 2.6}, "neighbours": {"Ba": "7 O (1 at 2.60, 2 at 2.94 and 4 at 3.10 Å) and 2 N at 2.98 Å", "U": "2 N at 2.16 Å and 4 O (2 at 2.19 and 2 at 2.21 Å) [UN₂O₄ octahedron]", "O1": "2 U at 2.21 Å (180° apart) and 4 Ba at 2.94 Å", "O2": "1 U at 2.19 Å and 5 Ba (1 at 2.60 and 4 at 3.10 Å)", "N": "2 U at 2.16 Å (180° apart) and 4 Ba at 2.98 Å"}, "shortest_distances_of_other_pairs_Å": {"Ba–U": 3.68, "Ba–Ba": 3.99}, "lowest_mixture_of_other_formulas": [{"formula": "BaUO2N", "space_group": "P4/mmm", "share_of_atoms": 0.714, "formation_energy_eV_per_atom": -2.846, "structure_is_from": "Alexandria"}, {"formula": "BaO", "space_group": "Fm-3m", "share_of_atoms": 0.286, "formation_energy_eV_per_atom": -2.759, "structure_is_from": "the Materials Project"}], "energy_above_that_mixture_meV_per_atom": -28}, "structure": {"cell": {"a": 4.31, "b": 4.426, "c": 13.584}, "sites": [["Ba", "4i", 0, 0, 0.353], ["U", "2a", 0, 0, 0], ["O", "2d", 0.5, 0, 0.5], ["O", "4i", 0, 0, 0.1616], ["N", "2b", 0, 0.5, 0.5]], "relaxed_in": "r²SCAN", "before_relaxation": {"source": "a calculated one, made by putting other elements into a structure from the Materials Project or the Crystallography Open Database and relaxing it with the learned potential PET-OMat", "space_group": "Immm", "cell": {"a": 4.36, "b": 4.45, "c": 13.663}, "sites": [["Ba", "4i", 0, 0, 0.3547], ["U", "2a", 0, 0, 0], ["O", "2d", 0.5, 0, 0.5], ["O", "4i", 0, 0, 0.1602], ["N", "2b", 0, 0.5, 0.5]]}}, "notes_on_the_results": {"notes": ["Through its 7 O and 2 N, Ba shares faces with 5 Ba and 4 U, edges with 4 Ba, and corners with 8 Ba and 1 U. Through its 4 O and 2 N, U shares faces with 8 Ba, and corners with 2 Ba and 4 U (U–N/O–U 180°).", "The relaxed crystal is itself among the listed phases, one from Alexandria.", "Its gap is called direct or indirect in the zone of the magnetic cell, which is twice as large as the crystal's primitive cell and folds its bands. r²SCAN puts the filled 5f levels of uranium too high and the empty ones too low, so the real gap may be much wider than r²SCAN's, as it was by 1.5 to 2 eV in our tests of three dioxides."]}, "run_times": {"relaxation_and_ground_state": ["r²SCAN single point, 9 runs: from 7 s (7 atoms, 72 k-points, light settings) to 1.7 min (14 atoms, 144 k-points, spin-polarised) on 4 vCPUs, summing to 3.2 min.", "r²SCAN relaxation (7 atoms, 72 k-points, spin-polarised, 7 steps): 1.9 min on 4 vCPUs (Intel Xeon Platinum 8375C).", "r²SCAN single point with band energies (14 atoms, 144 k-points, bands at 91 k-points, spin-polarised): 26 s on 16 vCPUs (Intel Xeon).", "r²SCAN single point with band energies, 2 runs (14 atoms, spin-polarised): 14 s (32 k-points, bands at 11 k-points) and 50 s (144 k-points, bands at 32 k-points) on 4 vCPUs.", "r²SCAN+SOC single point with band energies (14 atoms, 32 k-points, bands at 11 k-points): 3.4 min on 4 vCPUs (AMD EPYC 7R43).", "r²SCAN+SOC single point with band energies (14 atoms, 32 k-points, with a search for the band edges over many further k-points): 55 s on 16 vCPUs (Intel Xeon).", "Together these used 60 vCPU-minutes."]}}